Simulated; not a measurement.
{"series": "The residual resistivity of metals with Pt on sites of the host, about 3 for each 100 of all the crystal's sites", "what_changes": "the host", "about": "These values are gathered from the members' own records, and the series may have further members that aren't given here. A pair of members is compared in the methods that have both. The methods disagree on it if two put it in opposite orders, each by more than any stated margin, and it's otherwise too close to tell if one is within that margin. Signs are counted likewise. A percentage is null where the mean size is within the margin. Agreement between methods doesn't show that they're right.", "quantities": [{"quantity": "the residual resistivity, in µΩ·cm", "methods_and_checks": ["The Kubo–Greenwood formula on plane-wave DFT in VASP, with our own extrapolation from an added scattering rate η to none, in three random supercells of about 200 sites, with their atoms at rest after relaxations by a learned potential and then PBEsol. The cells' scatter leaves a value unsure by several per cent or more, in all the methods alike, so close members' order is unsure. We didn't calculate whether a crystal would hold so much disorder. We compared about 680 of our results with about 3 defects for each 100 sites, in PBEsol, with the dilute limit by another method and program, which they needn't match exactly. In hosts with ample carriers, about 530 defects with no spin gave a median of 0.99 times that limit, with four fifths between 0.78 and 1.22 times, and all between 0.3 and 2.5. Another 70 weak scatterers, whose limit is under 5 µΩ·cm, gave 0.8 to 2.3 times, and 34 that were run with spin 0.2 to 1.9. In semimetals and other hosts with few carriers, 46 gave 0.1 to 3.3 times. That leaves out the cases that we call unresolved and ten whose guests lay in another place, and no larger amount was compared. The functionals share these errors, so their spread is no bound on them. This method narrowly passed its lab check on crystals. r²SCAN (or PBEsol, for three with moments) was off by a factor of 1.32 on average, where our limit for passing is 1.35, against the measured residual resistivities of 21 crystals with 2 to 26% of vacancies or solutes. It gave 0.6 to 1.3 times the measured value, but 3.5 times for one nitride whose perfect crystal is unstable. It put in the right order all ten pairs that differ only in amount, and whose measured values differ by over 20%. None had interstitials or exchanged atoms, and none was of NiAl, TiN, Ru, Mo, Rh or Ir."], "members": [{"member": "Cu (fcc), with 2.9 for each 100 of all its sites", "note": "Spin–orbit coupling, which these values lack, raised the resistivity of a lone defect of their sort by 16% in our other runs.", "r²SCAN": 4.1, "PBEsol": 4.2, "LDA": 4.2}, {"member": "Al (fcc), with 2.9 for each 100 of all its sites", "r²SCAN": 7.3, "PBEsol": 6.9, "LDA": 6.6}, {"member": "Mo (bcc), with 3.0 for each 100 of all its sites", "r²SCAN": 19.3, "PBEsol": 19.3, "LDA": 19.3}, {"member": "Ru (hcp), with 3.1 for each 100 of all its sites", "r²SCAN": 3.3, "PBEsol": 3.3}, {"member": "W (bcc), with 3.0 for each 100 of all its sites", "r²SCAN": 23.8, "PBEsol": 23.0, "LDA": 21.5}]}]}